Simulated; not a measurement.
{"formula": "Pd4AgAu3", "space_group": "P2/m", "property": "electric field gradients and quadrupole couplings", "method": {"name": "r²SCAN", "program": "our DFT code", "known_error": "These runs use's own PAW data, which differ from the ground state's."}, "notes": ["The gradients are for atoms at rest. Vzz is the tensor's principal value of largest size. A coupling is the size of eQVzz/h, for the isotope's tabulated quadrupole moment Q (Stone, IAEA, INDC(NDS)-0833, 2021). A site's number counts its element's sites in the structure's order.", "Spin–orbit coupling is left out, which can move the gradients at and beside Au. In our tests it moved some heavy elements' by next to nothing, and Bi's in Bi₂Se₃ by over half."], "caution": "Some of these results are doubtful; see the notes after them.", "structure": {"cell": {"a": 5.671, "b": 2.838, "c": 8.499, "beta": 109.24}, "sites": [["Pd", "2m", 0.2567, 0, 0.498], ["Pd", "2n", 0.3789, 0.5, 0.253], ["Ag", "1a", 0, 0, 0], ["Au", "1d", 0.5, 0, 0], ["Au", "2n", 0.1188, 0.5, 0.7408]], "relaxed_in": "r²SCAN", "starting_structure": "a calculated one from the Alexandria database"}, "values": {"sites": {"Pd1": {"Vzz_1e21_V_per_m2": -2.73, "asymmetry": 0.3, "isotope": "105Pd", "quadrupole_coupling_size_MHz": 43.6, "highest_NQR_line_MHz": 12.9}, "Pd2": {"Vzz_1e21_V_per_m2": -0.75, "asymmetry": 0.21, "isotope": "105Pd", "quadrupole_coupling_size_MHz": 11.9, "highest_NQR_line_MHz": 3.54}, "Ag": {"Vzz_1e21_V_per_m2": -2.05, "asymmetry": 0.94}, "Au1": {"Vzz_1e21_V_per_m2": 5.4, "asymmetry": 0.23, "Vzz_axis": "at 23° to its shortest bond (to Ag)", "isotope": "197Au", "quadrupole_coupling_size_MHz": 71.4, "highest_NQR_line_MHz": 36.0}, "Au2": {"Vzz_1e21_V_per_m2": 3.89, "asymmetry": 0.4, "Vzz_axis": "along c", "isotope": "197Au", "quadrupole_coupling_size_MHz": 51.4, "highest_NQR_line_MHz": 26.4}}}, "ground_state": {"method": "r²SCAN", "program": "our DFT code", "energy_above_hull_meV_per_atom": 28, "magnetic_order": "none"}, "notes_on_the_results": {"notes": ["By Löwdin's projections in our DFT code, Au1's d orbitals hold 9.75 electrons, and dxy + dx²−y² − (dxz + dyz)/2 − dz² is −0.02, with z along the axis of Vzz; Au2's d orbitals hold 9.75 electrons, and dxy + dx²−y² − (dxz + dyz)/2 − dz² is −0.01, with z along the axis of Vzz. These counts move charge from anions to cations, so they compare only between sites with like neighbours, and to about 0.03 electron. A positive imbalance makes Vzz more positive, but uneven p orbitals, which aren't counted, often outweigh it.", "The gradient at Pd1 and Pd2 is what is left of large parts that cancel. In our repeats of gradients over 0.3 × 10²¹ V/m² that passed our other checks, our DFT code's and VASP's sizes differed by over a quarter at 3 of 36 sites of Pd.", "The gradient at Au1 and Au2 is less sure than the known error says. Those of linear gold(I) were 11 to 38% too small, and those of square-planar gold(III) up to 1.9 mm/s off, most of all where the measured one is near zero.", "At Pd1, Pd2 and Ag, a coarser mesh of k-points may change the gradient by up to a quarter, or by 0.04 × 10²¹ V/m² where it is small.", "Where the asymmetry is near 1, Vzz's sign and axis say little."]}, "run_times": {"this_property": ["Our DFT code, r²SCAN single point with electric field gradients (8 atoms, 3,000 k-points): 73 s on 16 vCPUs (Intel Xeon).", "Our DFT code, r²SCAN single point with electric field gradients on a coarser k-mesh as a check (8 atoms, 1,408 k-points): 35 s on 4 vCPUs (AMD EPYC).", "Our DFT code, r²SCAN single point (8 atoms, 648 k-points): 15 s on 16 vCPUs (AMD EPYC).", "Together these used 26 vCPU-minutes."]}}